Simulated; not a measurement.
{"material": "amorphous Sn₆₄Ga₃₆ oxide", "nominal_atomic_percent": {"Ga": 12.77, "O": 64.54, "Sn": 22.7}, "how_its_cells_were_made": "The learned potential PET-MAD-S 1.6 cooled 6 melts of about 100 atoms (starting temperature 3100 to 3600 K) at 69 to 79 K/ps, with its pressure corrected to DFT's, to 45% of their starting temperature, and then to 300 K in a few ps. VASP, in r²SCAN+rVV10 without spin, then relaxed each glass's atoms and volume at 0 K. Springs kept the hot anions from pairing. So fast a quench leaves more disorder than a real glass has, and the composition may really crystallise or unmix.", "cell": "Number 1 of 6. One cell's values scatter about the glass's.", "atoms_in_the_cell": {"Ga": 12, "O": 62, "Sn": 22}, "structure": {"method": "A learned potential's quench, last relaxed in r²SCAN+rVV10 by our DFT code.", "cubic_cell_side_angstrom": 10.556, "positions_angstrom": {"Ga": [[1.97, 2.24, 6.57], [4.78, 6.03, 8.8], [10.11, 7.7, 7.95], [3.33, 2.1, 9.31], [10.05, 3.6, 8.26], [6.37, 5.13, 4.59], [4.97, 3.57, 0.53], [7.0, 8.09, 4.62], [10.43, 6.01, 5.62], [8.28, 4.63, 0.08], [1.31, 0.38, 0.49], [9.44, 8.87, 3.39]], "O": [[8.01, 9.97, 7.77], [9.87, 2.44, 3.66], [9.07, 6.76, 6.75], [4.95, 9.38, 8.57], [6.01, 9.3, 5.9], [4.5, 9.84, 0.99], [3.26, 7.67, 2.3], [3.59, 2.23, 7.5], [8.9, 2.14, 8.94], [10.44, 7.35, 1.97], [4.99, 5.41, 0.16], [0.28, 10.02, 3.77], [6.66, 6.58, 5.64], [6.97, 3.38, 0.19], [0.43, 1.78, 1.24], [7.19, 3.97, 6.13], [8.12, 9.59, 4.57], [9.16, 1.28, 6.29], [3.46, 7.25, 9.69], [2.94, 3.31, 0.07], [1.63, 0.99, 5.29], [8.68, 4.89, 8.85], [5.79, 4.51, 8.13], [0.76, 7.69, 4.71], [0.58, 7.31, 9.46], [3.16, 5.03, 8.35], [8.75, 9.29, 1.67], [9.74, 4.41, 1.25], [6.4, 1.54, 7.48], [10.36, 10.36, 9.89], [5.05, 2.08, 9.94], [6.29, 8.13, 0.35], [1.93, 3.22, 2.91], [0.72, 2.04, 7.92], [7.03, 1.16, 1.84], [7.15, 1.78, 4.76], [6.16, 8.11, 2.91], [1.62, 9.1, 0.62], [0.68, 4.26, 9.58], [4.69, 4.66, 5.58], [9.9, 4.17, 6.42], [8.81, 8.04, 9.38], [8.61, 7.24, 3.87], [0.16, 5.37, 3.86], [4.15, 7.0, 6.96], [6.43, 6.96, 8.46], [4.56, 2.31, 4.8], [2.84, 5.8, 4.26], [7.69, 5.97, 1.26], [4.68, 3.04, 2.29], [2.48, 9.55, 7.27], [1.11, 6.32, 6.99], [3.21, 9.13, 4.79], [1.85, 5.56, 1.19], [7.11, 10.48, 10.18], [2.22, 3.79, 5.67], [5.3, 5.38, 3.11], [2.38, 0.48, 2.35], [2.59, 0.5, 9.72], [5.32, 10.4, 3.38], [10.46, 9.34, 7.06], [7.94, 4.42, 3.8]], "Sn": [[1.32, 9.48, 5.56], [5.75, 6.61, 1.6], [7.46, 5.62, 7.37], [3.55, 3.92, 3.89], [9.1, 5.69, 2.7], [1.92, 5.88, 9.69], [1.61, 6.75, 2.98], [5.82, 1.73, 3.27], [6.98, 1.78, 9.51], [2.88, 5.61, 6.35], [0.92, 1.41, 3.37], [4.23, 8.95, 6.65], [10.14, 8.54, 0.29], [9.85, 0.5, 8.08], [3.44, 9.22, 9.97], [5.32, 3.06, 6.71], [1.12, 3.65, 1.03], [6.93, 8.8, 9.07], [6.65, 9.78, 1.58], [3.62, 9.54, 2.83], [7.42, 0.23, 6.04], [8.79, 3.01, 5.15]]}}, "density": {"method": "The volume that VASP's r²SCAN+rVV10 gave after the learned potential's quench.", "known_error": "It was 4% from the measured density (root mean square) in 45 oxide glasses and dense films.", "g_per_cm3": 6.27}, "thermal_conductivity": {"method": "Calculated by the harmonic theory of Allen and Feldman, in r²SCAN+rVV10 without spin, by our plane-wave PAW DFT code. That relaxed the cell's atoms again at its volume, to 0.003 eV/Å, and found its force constants by perturbation theory, at 500 eV and Γ. They were interpolated to 4×4×4 wavevectors, with the long-ranged forces of the Born charges. A mode's diffusivity sums its couplings to the others by the heat flux, and we gave that sum's delta function a Gaussian's standard deviation of 1.1 meV, which is four spacings of the lower half of the modes. The modes have Bose–Einstein statistics, and the structure is frozen at every temperature. Anharmonicity, the long free paths of sound waves, any electrons' heat and a film's interfaces are left out.", "known_error": "It usually reads low, and it failed its check on films. For about 55 bulk oxide glasses at room temperature, it gave a median 0.8 of the measured value, and 0.65 to 1.1 for eight in ten. About a quarter of those were measured as diffusivities, which we multiplied by our own heat capacities. For 19 oxide and nitride films the median was 0.8 too, but that range was 0.5 to 1.6, and it predicted the changes between one laboratory's films no better than assuming none. In–Zn and In–Ga–Zn oxides read 0.45 to 0.75, and no oxide of Hf or Zr could be checked. Other temperatures are nearly unchecked, and the cold values can be much lower still, as Si₃N₄'s was at 100 K.", "at_300_k_w_per_m_k": 0.879, "along_x_y_and_z_at_300_k_w_per_m_k": [0.865, 0.875, 0.899], "by_temperature_w_per_m_k": {"100 K": 0.466, "150 K": 0.63, "200 K": 0.744, "250 K": 0.823, "300 K": 0.879, "400 K": 0.949, "500 K": 0.988, "600 K": 1.01}}, "dielectric_response": {"method": "Perturbation theory in r²SCAN+rVV10 by our DFT code, on a shifted 2×2×2 mesh, with the ions' part from the harmonic modes at Γ. One soft mode can dominate that part in a cell.", "known_error": "These weren't themselves checked against measurements. In 356 oxide cells both constants were a median 2% above those of a method in VASP, whose static constant erred by about 25% against measured oxides. That one was 1.6 to 1.8 times too high for five of nine films with much La or Zr, and only 0.4 to 0.6 of the four highest measured constants, those of Nb₂O₅, SrTa₂O₆, LaLuO₃ and a bismuth borate.", "electronic_dielectric_constant": 4.11, "static_dielectric_constant": 13.4, "mean_born_charges_e": {"Ga": 3.08, "O": -2.06, "Sn": 4.12}}, "run_times": ["r²SCAN+rVV10 relaxation, perturbation theory with a field and Allen–Feldman sums in our DFT code (96 atoms): 681 s on 16 vCPUs (AMD EPYC)."]}